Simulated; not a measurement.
{"formula": "CaMgSi2O6", "space_group": "C2/c", "property": "the electronic and static permittivities, Born charges and optical vibrations at Γ", "method": {"name": "the dielectric response, starting from the crystal as relaxed in PBE0", "program": "our DFT code", "run_in": "PBE0", "as_run": ["Our DFT code calculated the response to a field and the vibrations at Γ by perturbation theory in PBE0, for the relaxed crystal. The force constants come from a coarser k-mesh than usual, and are corrected by the change that r²SCAN shows between the two."], "by_quantity": ["birefringence: PBE0, of the electrons alone, at long wavelengths; in size", "refractive index: PBE0, of the electrons alone, at long wavelengths"], "in_general": "Perturbation theory gives the electronic permittivity and, except in most magnets, the Born charges. Where it can't take the ground state's functional, another stands in. Harmonic vibrations give the ions' part. Against measurements, r²SCAN's electronic permittivity was typically 5% off (HSE06's 2%), at worst 31% high or 66% low, and the top frequency 3%. Across 120 crystals, r²SCAN's static permittivity was typically 4% off below 20, and 21% above. Our DFT code gives the electrons' response and force constants. A repeat uses VASP. Our own scripts take slopes where runs give only forces or Berry phases, impose symmetry and sum rules, find the modes, and apply Gonze and Lee's formulas."}, "notes": ["Our DFT code calculated the response to a field and the vibrations at Γ by perturbation theory in PBE0, for the relaxed crystal. The force constants come from a coarser k-mesh than usual, and are corrected by the change that r²SCAN shows between the two."], "structure": {"cell": {"a": 9.782, "b": 8.938, "c": 5.269, "beta": 106.26}, "sites": [["Ca", "4e", 0, 0.2012, 0.25], ["Mg", "4e", 0, 0.5921, 0.25], ["Si", "8f", 0.2136, 0.093, 0.7685], ["O", "8f", 0.1159, 0.4124, 0.1426], ["O", "8f", 0.1378, 0.2492, 0.6807], ["O", "8f", 0.1503, 0.016, 0.0006]], "relaxed_in": "PBE0", "starting_structure": "a measured one from the Crystallography Open Database"}, "values": {"electronic_permittivity": 2.77, "static_permittivity": 8.1, "refractive_index": 1.663, "birefringence": 0.033, "lowest_optical_vibration_at_Γ_in_cm⁻¹": 111, "highest_vibration_at_Γ_without_the_longitudinal_shift_in_cm⁻¹": 1073, "highest_vibration_at_Γ_with_the_longitudinal_shift_in_cm⁻¹": 1142}, "notes_on_the_results": {"notes": ["Electronic permittivity ε∞, with the ions held: 2.75 along b, and from 2.72 to 2.83 in the plane of a and c, with a mean of 2.77. Well below the gap and above the vibrations, the mean gives a refractive index of 1.663, and the birefringence is 0.033.", "Born charges in e, as means over directions: Ca +2.42, Mg +2.16, Si +3.18, O1 −1.80 (principal values −2.22, −1.62 and −1.55), O2 −1.79 (principal values −2.23, −1.75 and −1.39), O3 −1.88 (principal values −2.81, −1.45 and −1.38).", "Static permittivity, with the ions free and the cell held: 7.47 along b, and from 7.30 to 9.57 in the plane of a and c, with a mean of 8.11. Of the 5.35 that the ions add to the mean, 1.14 comes from the vibration at 135 cm⁻¹ (kinetic energy 63% Ca and 26% O), 0.82 from that at 449 cm⁻¹ (63% O and 29% Si) and 0.59 from that at 213 cm⁻¹ (53% O and 30% Ca). The polar vibrations' mean frequency, weighted by what each adds and taken over inverse squares, is 230 cm⁻¹.", "Optical vibrations at Γ, without the longitudinal shift, run from 111 to 1073 cm⁻¹, and number 57. The lowest one's kinetic energy is 79% Ca and 11% Si, and the highest one's 57% O and 43% Si. With the field that a long polar wave brings, the highest frequency in any direction is 1142 cm⁻¹."]}, "run_times": {"this_calculation": ["Our DFT code, PBE0 DFPT Γ-point phonons with their ground state (20 atoms, 18 k-points): 16 min on 16 vCPUs (AMD EPYC).", "Our DFT code, r²SCAN DFPT Γ-point phonons with their ground state, 2 runs (20 atoms): 67 s (18 k-points) and 2.1 min (45 k-points) on 16 vCPUs (AMD EPYC).", "Our DFT code, PBE0 single point (20 atoms, 12 k-points): 25 s on 16 vCPUs (AMD EPYC).", "Our DFT code, PBE0 DFPT permittivity and Born charges with their ground state (20 atoms, 12 k-points): 1.7 min on 16 vCPUs (AMD EPYC).", "Together these used 5.7 vCPU-hours."]}}